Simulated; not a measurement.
{"property": "XPS core-level shifts at a defect", "host": "silicon", "formula": "Si", "space_group": "Fd-3m", "defect": "S on a site of Si next to an interstitial O", "symbol": "S_Si–O_i(0)", "charge": 0, "series": ["Core-level shifts of S in silicon", "Core-level shifts of O in silicon", "Core-level shifts of the host's atoms around a guest on a site of Si next to an interstitial O in silicon"], "method": "Every value is calculated by DFT, and not measured, in the plane-wave PAW program VASP 6.6.1. The cell has 216 sites, on a lattice from r²SCAN in our DFT code, with one mean-value k-point, a cutoff of 410 eV and the PAW files O, S_GW and Si_GW. The start is the lowest state of this charge in an earlier search of many sites, shapes and spins, in r²SCAN and HSE06. Its relaxation is in the meta-GGA r²SCAN, as a closed shell. That state's bonds, charges and core levels are used to choose at most three atoms, within 5.5 Å of the defect. On that structure, r²SCAN, the screened hybrid HSE06 and the GGA PBEsol give each one's binding energy as the difference of two total energies (ΔSCF), without and with a whole core hole. Its electron leaves the cell, the valence electrons relax, and the atoms and the other core electrons are held. The hole has no spin, and there is no spin–orbit coupling. Such an energy holds a constant of the PAW file, so only its shift is given, from a reference in the same supercell. Our own code aligns each cell with the perfect one by its far atoms' core levels, and takes out the potential of a charged defect's images, as Kumagai and Oba's point charges (Phys. Rev. B 89, 195205) in the crystal's calculated static permittivity. The warm-ups start from neutral atoms' density, which in a charged cell draws a harmless warning from VASP's mixer (BRMIX).", "definitions": "A positive shift is to a higher binding energy. It's that between two peaks of one sample, with one Fermi level, in the limit of few defects. A defect that moves the Fermi level also moves all the peaks together, which isn't counted. A charged defect's own potential is counted, with no screening by free carriers or by a nearby defect of the other sign. The initial-state part is from the Kohn–Sham core level in the ground state, and the screening part is the rest, which is negative where the electrons screen the hole better than at the reference. The final state is the one that an SCF with a closed shell reached, and there are no satellites, widths or intensities. Few atoms lie beside a dilute defect, so a shift doesn't show that its peak could be seen. A small v is a vacancy.", "lab_check": "This method missed its lab check, whose mark was a mean miss of 25%. On 36 shifts of a host's atom with one or two known bonds changed, r²SCAN's mean miss was 0.63 eV, or 56% of the measured shifts' mean size (59% in HSE06 and 52% in PBEsol). Of the 34 that were measured at 0.3 eV or more, it gave 33 the right sign and 1 almost no shift, but it gave the smaller shift of Si–H in silicon the wrong sign. All are lines of O, C, Si, Ge or As, so no metal's line was checked, and none was measured at a lone defect in a bulk crystal. They are of the same bond at a surface, at an interface or in a film, where its strain, screening and charge differ. Our shift was too large in 13 of the 14 where our defect was charged (mostly O–H), and too small in 15 of the 22 where it was neutral. On 6 shifts between two forms of a guest, mostly in heavily doped or implanted samples, r²SCAN's mean miss was 2.55 eV (89%), with every sign right. Most of that miss is from two shifts in SiO₂ between forms of opposite charge, which it made about 2.5 times too large.", "known_error": "In our tests in r²SCAN, a cell about twice as large moved 35 shifts at 16 charged defects by a mean 0.02 eV (1.5% of their mean size) and at most 0.08, and 12 shifts at 6 neutral ones by a mean 0.04 eV (6%) and at most 0.15, at a deep defect in silicon. A cutoff of 600 eV with harder PAW files for the light elements moved 20 shifts by a mean 0.01 eV (0.7%). Like atoms' core levels in the perfect cells differ by up to 0.04 eV, and mostly by under 0.01, so a shift of under 0.1 eV means little. Searching 61 defects again, with three times the random moves, found a lower state at 7 of their 183 stable charges (4%).", "notes": ["With one k-point, atoms that should be alike beside a deep defect in silicon can differ in their places and shifts, and the most shifted of them is the one given. ", "In our tests on a few gas molecules, the frozen core of this PAW file for S made S 2p shifts about 6% larger than all-electron ΔSCF's in PySCF.", "In our tests on a few gas molecules, the frozen core of this PAW file for Si made Si 2p shifts about 10% larger than all-electron ΔSCF's in PySCF with bonds to F or Cl, and about 20% with bonds to O.", "In the lab check, r²SCAN gave this defect's Si with 1 S at 2.20 Å and 3 Si at 2.33 to 2.38 Å a 2p shift of +0.63 eV from the host's mean line."], "lines": [{"line": "S 2p", "atom": "S1", "which": "the defect's own S", "neighbours_in_r²SCAN": "3 Si at 2.20 to 2.65 Å and 1 O at 2.65 Å", "against": "the line of S_Si(0) in the same crystal", "note": "With the hole in the reference the far atoms feel only part of the charge that they do of a hole in the perfect crystal (62% in r²SCAN, 72% in HSE06 and 60% in PBEsol). So some charge may have fallen towards that hole, or another final state may lie close by, and this shift is less sure.", "shift_eV": {"r²SCAN": -0.87, "HSE06": -0.87, "PBEsol": -0.79}, "agreement_between_methods": "The three methods agree on the sign. They span 0.08 eV, or 9% of their mean size.", "parts_in_r²SCAN_eV": {"initial_state": -1.22, "screening": 0.35}, "alignment_and_images_included_in_r²SCAN_eV": 0.0, "reference_sites_in_r²SCAN": [{"neighbours": "4 Si at 2.39 to 2.49 Å"}]}, {"line": "O 1s", "atom": "O2", "which": "the defect's own O", "neighbours_in_r²SCAN": "2 Si at 1.65 to 1.70 Å", "against": "the line of O_i(0) in the same crystal", "shift_eV": {"r²SCAN": -0.19, "HSE06": -0.17, "PBEsol": -0.17}, "agreement_between_methods": "The three methods agree on the sign. They span 0.02 eV, or 11% of their mean size.", "parts_in_r²SCAN_eV": {"initial_state": 0.13, "screening": -0.32}, "alignment_and_images_included_in_r²SCAN_eV": 0.0, "reference_sites_in_r²SCAN": [{"neighbours": "2 Si at 1.61 Å"}]}, {"line": "Si 2p", "atom": "Si4", "which": "the Si whose bonds the defect changes most, or one of several such, which is on or near a site of its own, 1.7 Å from the nearest part of the defect", "neighbours_in_r²SCAN": "1 O at 1.70 Å and 3 Si at 2.35 to 2.50 Å", "against": "the line of Si in the perfect crystal", "shift_eV": {"r²SCAN": 1.11, "HSE06": 1.14, "PBEsol": 0.99}, "agreement_between_methods": "The three methods agree on the sign. They span 0.15 eV, or 14% of their mean size.", "parts_in_r²SCAN_eV": {"initial_state": 0.97, "screening": 0.14}, "alignment_and_images_included_in_r²SCAN_eV": 0.01, "reference_sites_in_r²SCAN": [{"neighbours": "4 Si at 2.36 Å"}]}], "structure_in_r²SCAN": {"shape": "One S lies between the sites, with 3 Si at 2.20 to 2.65 Å and 1 O at 2.65 Å. One O lies between the sites, with 2 Si at 1.65 to 1.70 Å. A 4-fold site of Si is empty, 1.29 Å from the S and 1.46 Å from the O. Those two atoms are 2.65 Å apart.", "largest_force_eV_per_Å": 0.02, "triplet_above_the_closed_shell_at_this_structure_and_k_point_eV": 1.07, "nearest_and_most_shifted_atoms": {"columns": "atom, x, y and z (Å from the defect's middle), and initial-state shift (eV; O 1s, S 2p and Si 2p) from its own site in the perfect crystal, or for one of the defect's own atoms from its reference", "rows": ["S1 -0.381 0.380 1.184 -1.22", "O2 0.230 -0.229 -1.320 +0.13", "Si3 1.390 -1.388 -1.520 +0.67", "Si4 -0.968 0.970 -1.336 +0.97", "Si5 -1.285 -1.552 1.708 +0.61", "Si6 1.551 1.284 1.711 +0.62", "Si7 -2.663 -0.163 2.992 -0.07", "Si8 0.162 2.665 2.994 -0.06", "Si9 0.134 -2.949 -2.702 -0.21", "Si10 2.952 -0.131 -2.701 -0.21", "Si11 -2.564 -0.181 -2.628 -0.17", "Si12 0.183 2.567 -2.626 -0.17", "Si13 -2.427 2.426 0.074 +0.04", "Si14 -1.226 1.225 4.270 -0.02", "Si15 1.550 1.236 -4.007 -0.10", "Si16 -1.236 -1.550 -4.008 -0.11", "Si17 2.710 -2.708 0.086 +0.19"]}, "references": {"O_i(0)": "One O lies between the sites, with 2 Si at 1.61 Å. Of the host's other atoms, these have drawn apart: Si–Si from 2.36 to 3.21 Å.", "S_Si(0)": "One S lies on a 4-fold site of Si, with 4 Si at 2.39 to 2.49 Å."}, "primitive_cell_Å": ["0.0000 2.7221 -2.7221", "-2.7221 -2.7221 0.0000", "0.0000 2.7221 2.7221"], "supercell_matrix": [[-3, -6, -3], [-3, 0, 3], [-3, 0, -3]], "nearest_image_Å": 16.3}, "run_times": ["r²SCAN relaxation in VASP, with core levels, a triplet's single point and Bader charges, 2 runs (217 atoms): 2,161 to 2,296 s each on 16 vCPUs (AMD EPYC).", "r²SCAN relaxation of the perfect cell in VASP, with core levels and Bader charges (216 atoms): 645 s on 16 vCPUs (AMD EPYC).", "r²SCAN relaxation in VASP, with core levels and a triplet's single point (216 atoms): 1,373 s on 16 vCPUs (AMD EPYC).", "r²SCAN single point in VASP, and its Bader charges in critic2 (216 atoms): 600 s on 16 vCPUs (AMD EPYC).", "r²SCAN single points without a core hole and with each, in VASP, from a semilocal warm-up, 4 runs (216 to 217 atoms): 893 to 2,184 s each on 16 vCPUs (AMD EPYC).", "HSE06 single point without a core hole, in VASP, from a semilocal warm-up, 4 runs (216 to 217 atoms): 1,350 to 2,358 s each on 16 vCPUs (AMD EPYC, Intel Xeon).", "HSE06 single point with a core hole, in VASP, from a semilocal warm-up, 6 runs (216 to 217 atoms): 1,311 to 2,669 s each on 16 vCPUs (AMD EPYC, Intel Xeon).", "PBEsol single points without a core hole and with each, in VASP, from a semilocal warm-up, 4 runs (216 to 217 atoms): 415 to 1,187 s each on 16 vCPUs (AMD EPYC).", "PBEsol single point without a core hole, in VASP, from a semilocal warm-up (216 atoms): 205 s on 16 vCPUs (AMD EPYC)."]}